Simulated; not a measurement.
{"formula": "YbAs", "space_group": "Fm-3m", "property": "the elastic constants, and the bulk, shear and Young's moduli", "method": {"name": "small strains, starting from the crystal as relaxed in vdW-DF2", "program": "VASP 6.6.1", "run_in": "vdW-DF2", "as_run": ["VASP strained the relaxed crystal, in vdW-DF2."], "in_general": "The cell is strained slightly along each independent direction, its atoms are relaxed, and the elastic constants are read from the stresses, in the ground state's own method and magnetic order. The moduli are Hill's means for a dense polycrystal at 0 K. They say how a perfect crystal gives at first, and nothing of when it yields or breaks. Our DFT code, VASP or ABINIT gives the forces and stresses, and our own scripts fit the constants to them. Outside our DFT code they also relax the atoms, and they correct VASP's stress for its cutoff."}, "notes": ["VASP strained the relaxed crystal, in vdW-DF2."], "values": {"bulk_modulus_in_GPa": 51, "shear_modulus_in_GPa": 26, "Young's_modulus_in_GPa": 67}, "structure": {"cell": {"a": 5.986}, "sites": [["Yb", "4a", 0, 0, 0], ["As", "4b", 0.5, 0.5, 0.5]], "relaxed_in": "vdW-DF2", "starting_structure": "a measured one from the Crystallography Open Database"}, "notes_on_the_results": {"notes": ["Elastic constants in GPa (atoms relaxed under strains of about 2%): C₁₁ = 116, C₁₂ = 17.9, C₄₄ = 16.7.", "A polycrystal, by Hill's mean: bulk modulus 50.5 GPa, shear modulus 26.2 GPa, Young's modulus 66.9 GPa, Poisson's ratio 0.28."]}, "run_times": {"this_calculation": ["The learned potential PET-OMat, finite-difference Hessian to precondition DFT's relaxation, 2 runs (2 atoms): 1 s each on 4 vCPUs (Intel Xeon).", "VASP, vdW-DF2 relaxation in a fixed cell for the elastic constants, 2 runs (2 atoms, 19×19×19 k-mesh, 1 step): 4.1 min each on 16 vCPUs (Intel Xeon).", "Together these used 2.2 vCPU-hours."]}}